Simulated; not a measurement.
{"formula": "Ag3Bi3ZrSe8", "space_group": "R-3m", "property": "lattice thermal conductivity", "of": {"temperature_K": 300}, "method": {"name": "harmonic phonons by finite displacements in r²SCAN+rVV10", "program": "Our DFT code for the forces and phonopy 4.13 for the interpolation, with our own scripts for the force constants and sums", "known_error": "In our tests of r²SCAN, 11 of 136 crystals with a measured structure had an imaginary mode, and in 7 crystals whose lowest mode was at 20i to 73i cm⁻¹, VASP's lay within 9 cm⁻¹ of it."}, "notes": ["The vibrations are calculated without spin–orbit coupling, which can shift them with such heavy atoms.", "The remaining notes are on the crystal's structure and ground state.", "r²SCAN+rVV10 puts Cu's and Ag's filled d levels too high, so such a compound's gap is typically 0.6 to 1.1 eV too narrow, and can close.", "With spin–orbit coupling a gap in r²SCAN+rVV10 is usually too narrow, so it needn't be nearer the real one than the gap without."], "caution": "Some of these results are doubtful; see the notes after them.", "values": {"conductivity_W_per_m_K": null}, "structure": {"cell": {"a": 8.234, "c": 19.555}, "sites": [["Ag", "9d", 0.5, 0, 0.5], ["Bi", "9e", 0.5, 0, 0], ["Zr", "3a", 0, 0, 0], ["Se", "6c", 0, 0, 0.2441], ["Se", "18h", 0.156, 0.844, 0.0812]], "relaxed_in": "r²SCAN+rVV10", "starting_structure": "a calculated one from the Alexandria database"}, "ground_state": {"method": "r²SCAN+rVV10", "program": "our DFT code", "energy_above_hull_meV_per_atom": 25, "magnetic_order": "none"}, "notes_on_the_results": {"notes": ["No conductivity was calculated, since the Boltzmann equation needs every phonon to be real.", "There are imaginary modes at 1 of the 4 wavevectors that were calculated. The lowest calculated mode is 22i cm⁻¹ at Γ. It has 48% of its kinetic energy on Zr, 32% on Se and 15% on Bi. Zr moves furthest. So the crystal would probably distort at 0 K, unless zero-point motion prevents it. Heat can make such a structure stable, which harmonic phonons can't show."]}, "run_times": {"this_property": ["Our DFT code, r²SCAN+rVV10 single point, 50 runs: from 27 s (15 atoms, 6×6×6 k-mesh) to 7.2 min (30 atoms, 108 k-points) on 16 vCPUs (Intel Xeon), summing to 3.0 h.", "Our DFT code, r²SCAN DFPT permittivity and Born charges with their ground state (15 atoms, 4×4×4 k-mesh, 6×6×6 k-mesh for the density and further k-points of its own for the field's response): 7.4 min on 16 vCPUs (Intel Xeon).", "phonopy, phonon spectrum and thermal properties from given force constants (15 atoms): 3 s on 4 vCPUs (AMD EPYC).", "phonopy, phonon density of states from given force constants (15 atoms): 2 s on 4 vCPUs (AMD EPYC).", "Together these used 50 vCPU-hours."]}}